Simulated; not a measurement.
{"formula": "Ti2Ta", "space_group": "P-1", "property": "orbital make-up of the electronic states", "method": {"name": "r²SCAN, with Löwdin's projections of the states", "program": "our DFT code", "known_error": "In our tests on 61 crystals, our DFT code and VASP agreed within 0.05 eV on a centre and 1 point on a share nine times in ten, but another choice of orbitals often changes a share by 10 to 60% of itself, and typically moves a centre by 0.1 eV, or by 0.3 for an early metal's d and 0.7 for a metal's p."}, "notes": ["Our DFT code projects the states on free atoms' orbitals, made orthogonal by Löwdin's method, and our own script averages over energy, so counts and shares are approximate.", "A shell's centre is the mean energy of the middle 80% of its filled states, over all its element's atoms, and its marks are the means around their 10% and 90% points. Its count includes its share of the bonds, so a formally empty shell has one too.", "Energies are from the Fermi level, and states are counted down to −17 eV. A shell may have gaps between its marks, so its centre is a mean and needn't be a level. Weight in a distant band can pull a mark far out, and the centre too.", "Densities of states are of both spins, and are converged to about 5%, except beside narrow peaks and in dips. Those at the Fermi level are averaged over about 0.1 eV, so beside a steep edge they take in its tail.", "The rest of the states lies in shells that aren't named, such as most elements' outer s, or in no orbital, as between the atoms. Most metals' empty p shells aren't projected on, so their neighbours' counts and shares take in part of that weight.", "These states are calculated without spin–orbit coupling, which would split Ta 5d."], "caution": "The crystal's structure or ground state is in some doubt; see the notes after the results.", "structure": {"cell": {"a": 2.834, "b": 5.485, "c": 7.135, "alpha": 77.86, "beta": 83.66, "gamma": 77.51}, "sites": [["Ti", "2i", 0.0512, 0.4211, 0.3293], ["Ti", "2i", 0.3815, 0.9, 0.3336], ["Ta", "2i", 0.2497, 0.7549, 0.986]], "relaxed_in": "r²SCAN", "starting_structure": "a calculated one from the Alexandria database"}, "values": {"filled_shells": {"Ti 3d": {"electrons_per_atom": 2.9, "centre_eV": -1.25, "lower_mark_eV": -2.8, "upper_mark_eV": -0.3}, "Ta 5d": {"electrons_per_atom": 4.1, "centre_eV": -1.78, "lower_mark_eV": -3.4, "upper_mark_eV": -0.4}}, "states_at_the_fermi_level_per_eV_per_atom": 1.21, "mean_states_per_eV_per_atom_in_ranges_from_the_fermi_level": {"−1.5 to 0 eV": 1.42, "−0.3 to 0 eV": 1.2, "0 to 0.3 eV": 1.31, "0 to 1.5 eV": 1.13}, "shares_at_the_fermi_level_percent": {"Ti 3d": 61, "Ta 5d": 24, "the rest": 15}, "states_at_the_fermi_level_per_eV_per_atom_of_its_element": {"Ti 3d": 1.1, "Ta 5d": 0.89}}, "ground_state": {"method": "r²SCAN", "program": "our DFT code", "energy_above_hull_meV_per_atom": 71, "magnetic_order": "ferrimagnetic", "kind_of_order_is_decided_in_this_method": false}, "notes_on_the_results": {"notes": ["Within 1.5 eV of the Fermi level the density of states, per eV and atom and averaged over about 0.1 eV, is highest (1.73) at −0.80 eV. It stays above half of that from −1.53 to +1.13 eV, which reaches beyond those 1.5 eV. Within 1.5 eV of the Fermi level it is lowest (0.64) at +1.25 eV.", "The remaining notes are on the crystal's structure and ground state.", "DFT often gives a metal weak moments that the real one lacks, so this one's may not be real."]}, "run_times": {"this_property": ["Our DFT code, r²SCAN single point with density of states (6 atoms, 455 k-points, 3,120-point k-mesh for the density of states, spin-polarised): 82 s on 16 vCPUs (AMD EPYC)."]}}